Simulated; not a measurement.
{"formula": "CaZrV2O8", "space_group": "I-4m2", "property": "point defect", "of": {"defect": "La on Ca's site"}, "method": {"name": "HSE06 supercell at one k-point, with the atoms held where r²SCAN left them after a search in PBEsol, and corrected for its size", "program": "VASP 6.6.1, with our DFT code for the band gap and the permittivities, and pydefect 0.10.1 for the correction"}, "notes": ["Charges from +1 to −1 were calculated, in a supercell of 72 atoms whose images lie 9.9 Å apart. There, at one mean-value k-point, away from Γ, VASP relaxed ten defect structures with PBEsol, and then, with r²SCAN, the best at each charge that the defect held. A relaxation stops, often at its first step in the second functional, once it is predicted to gain under 4 meV more in the first or 8 meV in the second, and that gain is counted. One that runs out of steps may have up to 50 meV left. The size correction (after Kumagai and Oba) uses a static permittivity of 13 to 21 by axis.", "Only the nearest neighbours are listed, so longer bonds may be left out.", "In such a compound of V, HSE06's gap may be too wide as well as too narrow, and the levels' depths err with it.", "The remaining notes are on the crystal's structure and ground state.", "In our tests on thirteen oxides of pentavalent V, the gap in r²SCAN was from 13% narrower than the measured one to 30% wider, and more often wider."], "caution": "Some of these results are doubtful; see the notes after them.", "values": {"host_band_gap_eV": 3.98, "stable_charges": [1, 0], "further_charges_may_be_stable": true, "transition_levels": [{"charges": "+1/0", "above_valence_band_eV": 3.46, "below_conduction_band_eV": 0.52}]}, "structure": {"cell": {"a": 7.011, "c": 6.143}, "sites": [["Ca", "2a", 0, 0, 0], ["Zr", "2c", 0, 0.5, 0.25], ["V", "2b", 0, 0, 0.5], ["V", "2d", 0, 0.5, 0.75], ["O", "8i", 0.1964, 0, 0.6649], ["O", "8i", 0.3219, 0, 0.0612]], "relaxed_in": "r²SCAN", "starting_structure": "a calculated one from the Materials Project"}, "ground_state": {"method": "r²SCAN", "program": "our DFT code", "energy_above_hull_meV_per_atom": 0, "magnetic_order": "none"}, "notes_on_the_results": {"notes": ["VASP then ran HSE06 on two of the defect's structures and on the perfect cell, with the atoms held. Those are the states that were stable in r²SCAN or might become so, with any other spin that lay lowest in PBEsol but that neither of the two could hold, and the hybrid hasn't tested any other charge. The valence-band top is the perfect cell's highest level, moved by r²SCAN's step from its k-point to the true top, and the gap of 4.0 eV is HSE06's by our DFT code.", "As the Fermi level rises through the gap, the defect's charge goes from +1 to 0. (+1/0) lies 3.46 eV above the valence-band top and 0.52 eV below the conduction-band bottom. No negative state was found to be stable in the gap (but no starting structure put a second electron into the first one's distortion).", "Counting from the valence-band top, the study from r²SCAN's energies, in the same gap, has (+1/0) at 3.52 eV. That study's energy at a charge of 0 isn't plain r²SCAN's, whose self-interaction tends to spread a carrier. The trapped electron's energy is taken from its orbital, as calculated in the same structure without that carrier.", "At a charge of +1, it has 8 O at 2.34 to 2.51 Å, where Ca had 8 O at 2.29 to 2.48 Å. At a charge of 0, with one unpaired electron and 92% of the atoms' spin on one V, it has 8 O at 2.35 to 2.55 Å, where Ca had 8 O at 2.29 to 2.48 Å.", "With self-interaction taken out, the study in r²SCAN traps an electron 0.46 eV from the conduction-band bottom, at a charge of 0. Methods can differ by half an eV or more on such a carrier, even on one structure.", "Where La has a partly filled d or f shell, its levels are less sure, since its structures and spins come from semilocal functionals, and a hybrid too can misplace such a shell. At a charge of −1 the extra electrons spread widely from each of the search's usual starting structures that settled in PBEsol, whose conduction band lies too low. So four distorted starting structures were relaxed again at a k-point where that band lies 0.28 eV higher. None gave a settled structure with those electrons localised in the gap. A DX centre isn't ruled out."], "on_the_method": {"known_error": "Twenty donors' levels were 0.13 eV from measured ones on average, but the eight deeper than 0.1 eV were 0.3 off and the worst 1.2."}}, "run_times": {"this_property": ["Our DFT code, r²SCAN single point (12 atoms, 4×4×4 k-mesh): 4 s on 4 vCPUs (AMD EPYC 9R45).", "Our DFT code, HSE06 single point with band energies (12 atoms, 4×4×4 k-mesh, bands at 1 k-point): 28 s on 16 vCPUs (AMD EPYC).", "Our DFT code, r²SCAN single point with band energies (12 atoms, 5×5×5 k-mesh, bands at 4 k-points): 8 s on 4 vCPUs (AMD EPYC).", "Our DFT code, r²SCAN DFPT Γ-point phonons, permittivity and Born charges with their ground state (12 atoms, 5×5×5 k-mesh, further k-points of its own for the field's response): 1.8 min on 4 vCPUs (Intel Xeon Platinum 8488C).", "pydefect, finite-size charge corrections, 13 runs: 2 to 3 s each on 4 vCPUs, summing to 29 s.", "Its runs, timed or not, include those on the perfect crystal, and the semilocal search for the defect's structures."]}}